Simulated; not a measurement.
{"formula": "CdGa2S4", "space_group": "I-4", "property": "the gap in a hybrid made for molecules, with unscreened exchange at long range", "method": {"name": "a long-range corrected hybrid, starting from the crystal as relaxed in r²SCAN", "program": "dft", "settings": {"hybrid": "LC-wPBE"}, "run_in": "LC-ωPBE", "as_run": ["The DFT code calculated the crystal as relaxed in r²SCAN, with no atom moved, in LC-ωPBE, which has no exact exchange at short range and 100% at long range, on PBE."], "in_general": "CAM-B3LYP (Yanai et al., 2004) and LC-ωPBE (Vydrov and Scuseria, 2006) lack a crystal's screening. Spin–orbit coupling and zero-point motion are left out. Allowing for those, in our tests CAM-B3LYP's gaps were 1 to 3 eV too wide in semiconductors and main-group oxides, and LC-ωPBE's 4 to 5, reaching 5 and 7 with partly filled d shells. CAM-B3LYP was within about 1 eV in alkali halides and alkaline-earth fluorides. The DFT code gives the levels and the moments. Our own scripts find the band edges, taking levels between the k-mesh's points from a like hybrid of shorter range."}, "notes": ["The DFT code calculated the crystal as relaxed in r²SCAN, with no atom moved, in LC-ωPBE, which has no exact exchange at short range and 100% at long range, on PBE."], "structure": {"cell": {"a": 5.6, "c": 10.198}, "sites": [["Cd", "2a", 0, 0, 0], ["Ga", "2b", 0, 0, 0.5], ["Ga", "2c", 0, 0.5, 0.25], ["S", "8g", 0.2332, 0.2271, 0.6354]], "relaxed_in": "r²SCAN", "starting_structure": "a measured one from the Crystallography Open Database"}, "values": {"band_gap_by_LC-ωPBE_in_eV": 8.27}, "notes_on_the_results": {"notes": ["Band gap (LC-ωPBE): 8.27 eV, direct, at Γ. r²SCAN's own gap is 2.73 eV, and direct."]}, "run_times": {"this_calculation": ["LC-ωPBE single point (7 atoms, 4×4×4 k-mesh): 47 s on 16 vCPUs (AMD EPYC).", "The DFT code, double-range-separated hybrid single point with band energies (7 atoms, 4×4×4 k-mesh, bands at 2 k-points): 43 s on 16 vCPUs (AMD EPYC).", "Together these used 24 vCPU-minutes."]}}